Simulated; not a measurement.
{"formula": "Rb3K3Te4S2", "space_group": "P-62m", "property": "relaxed structure and formation energy", "method": {"name": "r²SCAN+rVV10", "program": "dft"}, "notes": ["A learned potential took the relaxation's first steps, and DFT finished it. No distortion of lower symmetry was looked for, except any that an order of spins or orbitals brings, so the crystal may be unstable against one.", "The values with spin–orbit coupling rest on a further run, with no atom moved. All the others leave it out.", "The hull is built from a list of measured and predicted phases of these elements, in the same method. Most of those were relaxed by a learned potential and then loosely by DFT, which in a few left the potential's cell as it was.", "The formation energy is relative to bcc Rb, bcc K, trigonal Te and orthorhombic S₈.", "Our list of phases has no other structure of this formula, so none was compared.", "Without spin–orbit coupling, a narrow gap in r²SCAN+rVV10 of a compound of Sb, Te, Hg or Tl can be too wide as well as too narrow.", "With spin–orbit coupling a gap in r²SCAN+rVV10 is usually too narrow, so it needn't be nearer the real one than the gap without."], "caution": "Some of these results are doubtful; see the notes after them.", "values": {"formation_energy_eV_per_atom": -1.01, "energy_above_hull_meV_per_atom": 53, "cohesive_energy_eV_per_atom": 2.8, "band_gap_eV": 0.66, "gap_is_direct": false, "least_direct_gap_eV": 1.22, "density_g_per_cm3": 3.25, "volume_Å3_per_atom": 40.37, "magnetic_order": "none", "formation_energy_with_spin_orbit_eV_per_atom": -1.007, "band_gap_with_spin_orbit_eV": 0.44, "least_direct_gap_with_spin_orbit_eV": 1.05, "dimensions_of_bonding": 3, "is_polar": false, "nearest_neighbours_Å": {"S–S": 2.15, "Te–Te": 2.78, "Rb–S": 3.26, "K–S": 3.46}, "neighbours": {"Rb": "2 S at 3.26 Å (38° apart) and 4 Te at 3.62 Å", "K": "2 S at 3.46 Å and 4 Te at 3.60 Å", "Te": "1 Te at 2.78 Å, 3 K at 3.60 Å and 3 Rb at 3.62 Å", "S": "1 S at 2.15 Å, 3 Rb at 3.26 Å and 3 K at 3.46 Å"}, "lowest_mixture_of_other_formulas": [{"formula": "K5Te3", "space_group": "I4/m", "share_of_atoms": 0.333, "formation_energy_eV_per_atom": -1.177, "structure_is_from": "the Materials Project"}, {"formula": "Rb2TeS2", "space_group": "Cmc2_1", "share_of_atoms": 0.312, "formation_energy_eV_per_atom": -0.995, "structure_is_by_analogy": true}, {"formula": "Rb2Te2", "space_group": "Pbam", "share_of_atoms": 0.25, "formation_energy_eV_per_atom": -1.033, "structure_is_from": "the Materials Project"}, {"formula": "K2TeS2", "space_group": "Cmc2_1", "share_of_atoms": 0.104, "formation_energy_eV_per_atom": -0.984, "structure_is_by_analogy": true}], "energy_above_that_mixture_meV_per_atom": 53}, "structure": {"cell": {"a": 9.306, "c": 6.46}, "sites": [["Rb", "3f", 0.3309, 0, 0], ["K", "3g", 0.7094, 0, 0.5], ["Te", "4h", "1/3", "2/3", 0.2847], ["S", "2e", 0, 0, 0.1664]], "relaxed_in": "r²SCAN+rVV10", "before_relaxation": {"source": "a calculated one from the Open Quantum Materials Database", "space_group": "P-62m", "cell": {"a": 9.479, "c": 6.478}, "sites": [["Rb", "3f", 0.3298, 0, 0], ["K", "3g", 0.7058, 0, 0.5], ["Te", "4h", "1/3", "2/3", 0.2827], ["S", "2e", 0, 0, 0.1664]]}}, "notes_on_the_results": {"notes": ["With a gap as narrow as this crystal's, r²SCAN+rVV10 can put the wrong valley lowest, as it does in Ge.", "No moments survive from a start with parallel spins.", "The band gap is indirect, from Γ to A. The least direct gap lies at a point near k = (0.25, 0.22, 0.5). Here k is in the reciprocal axes of the conventional cell."], "on_the_method": {"known_error": "On compounds with a large volume per atom in our tests, it missed measured formation enthalpies by 0.06 eV per atom and volumes by 1.7% on average. Its competing phases and elements may have used any of our builds. Put on one zero, their energies agreed within 0.13 meV per atom in nine of ten, but about one magnetic run in fifty ended in another state."}}, "run_times": {"relaxation_and_ground_state": ["The learned potential PET-MAD, first guess at the structure, which DFT may not use (12 atoms): 9 s on 4 vCPUs (Intel Xeon).", "r²SCAN+rVV10 single point, 2 runs (12 atoms, 36 k-points): 27 s and 36 s (spin-polarised) on 4 vCPUs (Intel Xeon).", "r²SCAN+rVV10 relaxation, 2 runs (12 atoms): 16 s (96 k-points, 5 steps) and 21 s (45 k-points, 7 steps) on 16 vCPUs (Intel Xeon).", "r²SCAN+rVV10 single point with band energies, 3 runs (12 atoms, 80 k-points): from 14 s (bands at 31 k-points) to 22 s (bands at 47 k-points) on 16 vCPUs (Intel Xeon), summing to 54 s.", "r²SCAN+rVV10+SOC single point with band energies, 2 runs (12 atoms, 36 k-points): 32 s (bands at 10 k-points) and 49 s (with a search for the band edges over many further k-points) on 16 vCPUs (Intel Xeon).", "Together these used 51 vCPU-minutes."]}}